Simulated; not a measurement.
{"subject": "Diffusion of the Ta interstitial along the (11-22) twin boundary of TaN (WC type)", "series": ["Interstitials diffusing along the (11-22) twin boundary of TaN (WC type), in which the moving element changes", "Diffusion of the Ta interstitial along grain boundaries of TaN (WC type), in which the boundary changes"], "method": "Plane-wave PAW r²SCAN, at a cutoff of 510 eV, with no spin–orbit coupling, zero-point energy, tunnelling or entropy. The periodic cell has 208 sites and one defect, 9.7 Å from its images. Its size is fixed, as are the atoms at its second boundary, 14.3 Å away. The perfect crystal's cell has 128 sites, and meshes that are about as dense. The perfect crystal's lowest form was also relaxed in r²SCAN in a cell of 432 sites. That changes its lowest energy by -1.09 eV in r²SCAN, and the segregation energies count from there. PBEsol and RPBE take r²SCAN's change. The perfect crystal's barriers are still the smaller cell's. A learned potential proposed the defect's forms and the hops between them, some of several atoms at once, within about 4.5 Å of the boundary. An optimiser of ours then relaxed on r²SCAN's forces the forms that might be lowest, and the forms and saddles of the lowest routes, aiming at 0.03 eV/Å, on 4 k-points and with a Gaussian smearing of 0.25 eV. Those runs had no spin. Hops in which atoms pass from site to site in a ring round the cell were left out. Each relaxed hop was traced from end to end, in steps that move no atom by more than about 1 Å, so a short one may have no points but its ends and its top. No frequencies were calculated. Each energy is a single point on 24 k-points, with a search for lower electronic states, extrapolated from a smearing of 0.15 eV. There the program solves a few k-points and interpolates to the rest, and the search's trials take a coarser mesh. The other methods are such single points on r²SCAN's deciding structures, on 24 k-points, scaled to their own volume of TaN: PBEsol (480 eV, lengths × 0.9954) and RPBE (480 eV, lengths × 1.0098). Lengths, charges and moments are r²SCAN's. A route is a chain of hops that carries the defect on without end, at least partly along the named direction, and its migration barrier is its highest point over that defect's lowest form. Of the host's atoms only Ta was sent from site to site, so forms and routes with antisites weren't sought, though any that turned up count. They could raise or lower the barrier. The clean boundary has the crystal's composition, and a strongly bound defect may mean that a real one doesn't. Each migration barrier counts from the lowest state in its own cell, so where the boundary binds the mover it can have a higher one than the crystal and still carry more.", "known_errors": "In random cases without a gap, a second search, twice as hard and on another potential, changed the easiest direction's value by 0.03 eV on average (2% of the mean value), and by over 0.1 eV in 4 of 32, and the other direction's by 0.02 eV on average (1% of the mean value), and by over 0.1 eV in 3 of 32. In tests, mostly of metals' grain boundaries, a new search in a cell of about twice the area changed the easiest direction's value by 0.15 eV on average (8% of the mean value), and by over 0.1 eV in 7 of 12, and the other direction's by 0.13 eV on average (6% of the mean value), and by over 0.1 eV in 3 of 11. One ordered boundary or interface at 0 K isn't a real one, which is more disordered and has many routes. ", "lab_check": "Too few measurements could be compared to pass or fail our migration barriers in conducting compounds. The mean error of r²SCAN was 1.56 eV for 3 loosely measured activation energies of guests in films of TiN (205% of their size, with all of ours too high). Such measurements disagree widely, and a film may have open gaps between its grains.", "clean_boundary": {"method": "r²SCAN", "crystal": "WC type", "disorientation_deg": 103.69, "energy_J_m2": 2.874, "excess_volume_A": 0.91, "work_of_separation_J_m2": 3.83, "roomiest_hole_radius_A": 2.39, "roomiest_hole_radius_in_the_bulk_A": 1.84, "repeat_in_coincidence_cells": 1, "found_by": "A search of 1,150 trials on interatomic potentials, ranked by the learned PET-MAD, varied the grains' slide, the boundary's number of atoms and its repeat, at the crystal's composition. r²SCAN relaxed the lowest candidates, and this is the lowest of those that ended soundly, or the simplest that ties with it."}, "in_the_perfect_crystal": [{"defect": "the Ta interstitial", "searched": {"PET-MAD": {"starts": 58, "forms": 9, "paths": 821}, "r²SCAN": {"forms": 8, "paths": 4, "further_tops_looked_at": 8}}, "forms": [{"form": "A", "Ta_atom_farthest_off_a_site": {"neighbours_A": {"N": [2.0, 2.0, 2.03], "Ta": [2.44, 2.56]}, "next_atom_beyond_those_A": 3.23, "Voronoi_volume_A3": 12.4, "from_the_nearest_Ta_site_A": 1.28, "Bader_charge_e": 1.31}, "host_atoms_well_off_their_sites": 2, "over_the_lowest_form_eV": {"r²SCAN": 0.0}}, {"form": "B", "Ta_atom_farthest_off_a_site": {"neighbours_A": {"N": [2.0, 2.02, 2.02], "Ta": [2.41, 2.41]}, "next_atom_beyond_those_A": 3.28, "Voronoi_volume_A3": 12.0, "from_the_nearest_Ta_site_A": 1.44, "Bader_charge_e": 1.35}, "host_atoms_well_off_their_sites": 3, "over_the_lowest_form_eV": {"r²SCAN": 0.21}}, {"form": "C", "Ta_atom_farthest_off_a_site": {"neighbours_A": {"N": [1.99, 1.99, 2.06], "Ta": [2.37, 2.37]}, "next_atom_beyond_those_A": 3.27, "Voronoi_volume_A3": 11.8, "from_the_nearest_Ta_site_A": 1.44, "Bader_charge_e": 1.33}, "host_atoms_well_off_their_sites": 3, "over_the_lowest_form_eV": {"r²SCAN": 0.39}}, {"form": "D", "Ta_atom_farthest_off_a_site": {"neighbours_A": {"N": [1.9, 2.08, 2.11], "Ta": [2.29, 2.3]}, "next_atom_beyond_those_A": 2.98, "Voronoi_volume_A3": 11.5, "from_the_nearest_Ta_site_A": 1.16, "Bader_charge_e": 1.11}, "host_atoms_well_off_their_sites": 2, "over_the_lowest_form_eV": {"r²SCAN": 0.95}}, {"form": "E", "Ta_atom_farthest_off_a_site": {"neighbours_A": {"N": [2.06, 2.28, 2.31], "Ta": [2.35, 2.37, 2.39, 2.42]}, "next_atom_beyond_those_A": 2.91, "Voronoi_volume_A3": 11.6, "from_the_nearest_Ta_site_A": 1.9, "Bader_charge_e": 0.15}, "host_atoms_well_off_their_sites": 2, "over_the_lowest_form_eV": {"r²SCAN": 1.35}}, {"form": "F", "Ta_atom_farthest_off_a_site": {"neighbours_A": {"N": [1.81, 2.15, 2.17], "Ta": [2.36, 2.36, 2.38, 2.38]}, "next_atom_beyond_those_A": 2.72, "Voronoi_volume_A3": 10.1, "from_the_nearest_Ta_site_A": 2.05, "Bader_charge_e": 0.37}, "host_atoms_well_off_their_sites": 1, "over_the_lowest_form_eV": {"r²SCAN": 1.7}}, {"form": "G", "Ta_atom_farthest_off_a_site": {"neighbours_A": {"N": [1.78, 2.14, 2.14], "Ta": [2.36, 2.36, 2.39, 2.39]}, "next_atom_beyond_those_A": 2.68, "Voronoi_volume_A3": 9.8, "from_the_nearest_Ta_site_A": 2.01, "Bader_charge_e": 0.4}, "host_atoms_well_off_their_sites": 1, "over_the_lowest_form_eV": {"r²SCAN": 1.92}}, {"form": "H", "Ta_atom_farthest_off_a_site": {"neighbours_A": {"N": [1.85, 2.07], "Ta": [2.23, 2.23]}, "next_atom_beyond_those_A": 2.54, "Voronoi_volume_A3": 11.0, "from_the_nearest_Ta_site_A": 1.5, "Bader_charge_e": 0.89}, "host_atoms_well_off_their_sites": 1, "over_the_lowest_form_eV": {"r²SCAN": 3.4}}], "main_hops": [{"hop": 1, "between_forms": ["A", "A"], "atoms_that_move_A": [["Ta", 1.04], ["Ta", 1.03]], "Ta_at_the_top": {"neighbours_A": {"N": [2.04, 2.1]}, "next_atom_beyond_those_A": 2.33, "Voronoi_volume_A3": 11.8, "Bader_charge_e": 0.96}, "top_over_its_two_ends_eV": {"r²SCAN": [0.29, 0.29]}, "top_over_the_lowest_form_eV": {"r²SCAN": 0.29}}], "lowest_route_in_any_direction": {"hops_in_a_repeat": 2, "repeat_A": 5.77, "highest_hop": 1, "migration_barrier_eV": {"r²SCAN": 0.29, "PBEsol": 0.21, "RPBE": 0.29}}}], "at_the_boundary": [{"defect": "the Ta interstitial", "searched": {"PET-MAD": {"starts": 108, "forms": 47, "paths": 818}, "r²SCAN": {"forms": 10, "paths": 10, "further_tops_looked_at": 34}}, "forms": [{"form": "A", "Ta_atom_farthest_off_a_site": {"height_A": 0.03, "neighbours_A": {"N": [2.21, 2.27, 2.28]}, "next_atom_beyond_those_A": 2.64, "Voronoi_volume_A3": 13.9, "from_the_nearest_Ta_site_A": 2.02, "Bader_charge_e": 0.7}, "host_atoms_well_off_their_sites": 2, "over_the_lowest_form_eV": {"r²SCAN": 0.0}}, {"form": "B", "Ta_atom_farthest_off_a_site": {"height_A": 0.16, "neighbours_A": {"N": [2.16, 2.36, 2.39, 2.58], "Ta": [2.56, 2.59, 2.64, 2.78, 2.82]}, "next_atom_beyond_those_A": 2.99, "Voronoi_volume_A3": 13.9, "from_the_nearest_Ta_site_A": 2.3, "Bader_charge_e": 0.58}, "host_atoms_well_off_their_sites": 1, "over_the_lowest_form_eV": {"r²SCAN": 0.67}}, {"form": "C", "Ta_atom_farthest_off_a_site": {"height_A": 0.18, "neighbours_A": {"N": [2.09, 2.09, 2.27]}, "next_atom_beyond_those_A": 2.62, "Voronoi_volume_A3": 14.3, "from_the_nearest_Ta_site_A": 1.87, "Bader_charge_e": 0.99}, "host_atoms_well_off_their_sites": 3, "over_the_lowest_form_eV": {"r²SCAN": 0.79}}, {"form": "D", "Ta_atom_farthest_off_a_site": {"height_A": 0.0, "neighbours_A": {"N": [2.19, 2.27, 2.3]}, "next_atom_beyond_those_A": 2.62, "Voronoi_volume_A3": 13.9, "from_the_nearest_Ta_site_A": 2.03, "Bader_charge_e": 0.67}, "host_atoms_well_off_their_sites": 3, "over_the_lowest_form_eV": {"r²SCAN": 0.87}}, {"form": "E", "Ta_atom_farthest_off_a_site": {"height_A": 0.22, "neighbours_A": {"N": [2.06, 2.2]}, "next_atom_beyond_those_A": 2.63, "Voronoi_volume_A3": 14.0, "from_the_nearest_Ta_site_A": 2.23, "Bader_charge_e": 0.82}, "host_atoms_well_off_their_sites": 3, "over_the_lowest_form_eV": {"r²SCAN": 0.94}}, {"form": "F", "Ta_atom_farthest_off_a_site": {"height_A": 0.02, "neighbours_A": {"N": [2.16, 2.25, 2.28]}, "next_atom_beyond_those_A": 2.61, "Voronoi_volume_A3": 15.0, "from_the_nearest_Ta_site_A": 1.9, "Bader_charge_e": 0.89}, "host_atoms_well_off_their_sites": 3, "over_the_lowest_form_eV": {"r²SCAN": 1.23}}, {"form": "G", "Ta_atom_farthest_off_a_site": {"height_A": 0.61, "neighbours_A": {"N": [2.01, 2.36, 2.53], "Ta": [2.7, 2.7]}, "next_atom_beyond_those_A": 2.75, "Voronoi_volume_A3": 15.4, "from_the_nearest_Ta_site_A": 1.76, "Bader_charge_e": 0.71}, "host_atoms_well_off_their_sites": 3, "over_the_lowest_form_eV": {"r²SCAN": 1.23}}, {"form": "H", "Ta_atom_farthest_off_a_site": {"height_A": 0.16, "neighbours_A": {"N": [2.07, 2.11, 2.26]}, "next_atom_beyond_those_A": 2.63, "Voronoi_volume_A3": 14.0, "from_the_nearest_Ta_site_A": 1.93, "Bader_charge_e": 0.99}, "host_atoms_well_off_their_sites": 4, "over_the_lowest_form_eV": {"r²SCAN": 1.51}}], "main_hops": [{"hop": 1, "between_forms": ["A", "B"], "atoms_that_move_A": [["Ta", 1.36]], "Ta_at_the_top": {"height_A": 0.95, "neighbours_A": {"N": [1.98, 2.16, 2.21, 2.37], "Ta": [2.55]}, "next_atom_beyond_those_A": 2.65, "Voronoi_volume_A3": 13.6, "Bader_charge_e": 1.5, "moment_muB": 0.02}, "top_over_its_two_ends_eV": {"r²SCAN": [0.96, 0.29]}, "top_over_the_lowest_form_eV": {"r²SCAN": 0.96}}, {"hop": 2, "between_forms": ["E", "A"], "atoms_that_move_A": [["Ta", 1.19], ["Ta", 1.15]], "Ta_at_the_top": {"height_A": 0.55, "neighbours_A": {"N": [2.01, 2.12, 2.12]}, "next_atom_beyond_those_A": 2.7, "Voronoi_volume_A3": 15.6, "Bader_charge_e": 1.38}, "top_over_its_two_ends_eV": {"r²SCAN": [0.15, 1.09]}, "top_over_the_lowest_form_eV": {"r²SCAN": 1.09}}, {"hop": 3, "between_forms": ["A", "C"], "atoms_that_move_A": [["Ta", 1.61]], "Ta_at_the_top": {"height_A": 0.15, "neighbours_A": {"N": [2.09, 2.31, 2.43, 2.5], "Ta": [2.6]}, "next_atom_beyond_those_A": 2.81, "Voronoi_volume_A3": 15.7, "Bader_charge_e": 1.28}, "top_over_its_two_ends_eV": {"r²SCAN": [1.21, 0.41]}, "top_over_the_lowest_form_eV": {"r²SCAN": 1.21}}, {"hop": 4, "between_forms": ["E", "A"], "atoms_that_move_A": [["Ta", 1.69]], "Ta_at_the_top": {"height_A": 0.29, "neighbours_A": {"N": [2.1, 2.21, 2.32]}, "next_atom_beyond_those_A": 2.62, "Voronoi_volume_A3": 15.2, "Bader_charge_e": 1.4}, "top_over_its_two_ends_eV": {"r²SCAN": [0.58, 1.52]}, "top_over_the_lowest_form_eV": {"r²SCAN": 1.52}}, {"hop": 5, "between_forms": ["C", "B"], "atoms_that_move_A": [["Ta", 2.22], ["Ta", 1.61]], "Ta_at_the_top": {"height_A": 0.6, "neighbours_A": {"N": [1.98, 2.0]}, "next_atom_beyond_those_A": 2.43, "Voronoi_volume_A3": 15.0, "Bader_charge_e": 1.42}, "top_over_its_two_ends_eV": {"r²SCAN": [1.31, 1.43]}, "top_over_the_lowest_form_eV": {"r²SCAN": 2.1}}, {"hop": 6, "between_forms": ["B", "B"], "atoms_that_move_A": [["Ta", 2.5]], "Ta_at_the_top": {"height_A": 0.29, "neighbours_A": {"N": [2.06, 2.3]}, "next_atom_beyond_those_A": 2.54, "Voronoi_volume_A3": 15.9, "Bader_charge_e": 0.69}, "top_over_its_two_ends_eV": {"r²SCAN": [1.51, 1.51]}, "top_over_the_lowest_form_eV": {"r²SCAN": 2.18}}], "lowest_route_along_[1-100]": {"hops_in_a_repeat": 4, "repeat_A": {"[1-100]": 5.09, "[11-2-3]": 0.0}, "highest_hop": 6, "migration_barrier_eV": {"r²SCAN": 2.18, "PBEsol": 2.16, "RPBE": 2.11}}, "lowest_route_along_[11-2-3]": {"hops_in_a_repeat": 2, "repeat_A": {"[1-100]": 0.0, "[11-2-3]": 4.12}, "highest_hop": 4, "migration_barrier_eV": {"r²SCAN": 1.52, "PBEsol": 1.63, "RPBE": 1.42}}}], "result": {"in the perfect crystal": {"migration_barrier_eV": {"r²SCAN": 0.29, "PBEsol": 0.21, "RPBE": 0.29}}, "along [1-100]": {"migration_barrier_eV": {"r²SCAN": 2.18, "PBEsol": 2.16, "RPBE": 2.11}}, "along [11-2-3]": {"migration_barrier_eV": {"r²SCAN": 1.52, "PBEsol": 1.63, "RPBE": 1.42}}, "segregation_energy_eV_negative_if_bound": {"r²SCAN": -11.78, "PBEsol": -11.68, "RPBE": -10.57}, "easiest_top_over_the_lowest_state_in_the_perfect_crystal_eV": {"r²SCAN": -10.26, "PBEsol": -10.05, "RPBE": -9.16}, "easiest_direction_less_the_perfect_crystal_eV": {"r²SCAN": 1.23, "PBEsol": 1.42, "RPBE": 1.12}, "agreement": "The methods agree on the sign. In r²SCAN, PBEsol and RPBE the migration barrier is higher along the boundary. They span 0.30 eV, or 21% of the largest.", "with_the_segregation_energy_counted": {"about": "That difference plus the segregation energy is the change in the activation energy of the flux that this defect carries, while it's dilute and in equilibrium with the perfect crystal. A strongly bound one soon fills its sites, and then gains less. Another defect may carry more.", "easiest_direction_less_the_perfect_crystal_eV": {"r²SCAN": -10.55, "PBEsol": -10.26, "RPBE": -9.45}, "agreement": "The methods agree on the sign. In r²SCAN, PBEsol and RPBE that flux has a lower activation energy along the boundary. They span 1.10 eV, or 10% of the largest."}, "log10_rates": {"about": "The common logarithm of (kT/h) exp(−E/kT), per second, with that migration barrier as E. The prefactor is assumed, and entropies and correlation are left out, so it may be off by a few powers of ten. It's for a defect that is already there.", "at_100_C": {"easiest direction": {"r²SCAN": -7.6, "PBEsol": -9.1, "RPBE": -6.3, "spread": 2.8}, "perfect crystal": {"r²SCAN": 9.0, "PBEsol": 10.1, "RPBE": 9.0, "spread": 1.1}}, "at_400_C": {"easiest direction": {"r²SCAN": 1.8, "PBEsol": 0.9, "RPBE": 2.5, "spread": 1.6}, "perfect crystal": {"r²SCAN": 11.0, "PBEsol": 11.6, "RPBE": 11.0, "spread": 0.6}}}}, "structures": {"of": "the Ta interstitial, at the boundary, relaxed in r²SCAN", "cell_A": [[5.0862, 8.2328, 0.0], [-5.0862, 8.2328, 0.0], [0.0, 0.0, 28.5734]], "boundary_at_z_A": 14.29, "symbols": "N N N N N N N N Ta Ta Ta Ta Ta Ta Ta Ta Ta Ta Ta Ta Ta Ta Ta Ta N N N N N N N N N N N N N N N N N N N N N N N N N N N N N N N N N N N N N N N N N N N N N N N N N N N N N N N N N N N N N N N N N N N N N N N N N N N N N N N N N N N N N N N N N N N N N N N N Ta Ta Ta Ta Ta Ta Ta Ta Ta Ta Ta Ta Ta Ta Ta Ta Ta Ta Ta Ta Ta Ta Ta Ta Ta Ta Ta Ta Ta Ta Ta Ta Ta Ta Ta Ta Ta Ta Ta Ta Ta Ta Ta Ta Ta Ta Ta Ta Ta Ta Ta Ta Ta Ta Ta Ta Ta Ta Ta Ta Ta Ta Ta Ta Ta Ta Ta Ta Ta Ta Ta Ta Ta Ta Ta Ta Ta Ta Ta Ta Ta Ta Ta Ta Ta Ta Ta Ta Ta", "lowest_form_A": [[2.83, 2.82, 1.04], [2.25, 0.76, 27.53], [2.83, 6.94, 1.04], [2.25, 4.88, 27.53], [2.83, 11.05, 1.04], [2.25, 8.99, 27.53], [2.83, 15.17, 1.04], [2.25, 13.11, 27.53], [1.9, 0.88, 0.98], [4.6, 1.99, 1.97], [0.49, 4.05, 26.61], [3.19, 2.94, 27.6], [1.9, 5.0, 0.98], [4.6, 6.11, 1.97], [0.49, 8.16, 26.61], [3.19, 7.05, 27.6], [1.9, 9.11, 0.98], [4.6, 10.22, 1.97], [0.49, 12.28, 26.61], [3.19, 11.17, 27.6], [1.9, 13.23, 0.98], [4.6, 14.34, 1.97], [0.49, 16.4, 26.61], [3.19, 15.29, 27.6], [0.35, 3.98, 2.12], [2.86, 0.92, 3.0], [0.29, 1.99, 4.04], [2.84, 3.03, 5.08], [0.28, 4.07, 6.1], [2.81, 1.0, 7.13], [0.26, 2.04, 8.16], [2.78, 3.1, 9.18], [0.23, 0.01, 10.22], [2.75, 1.09, 11.25], [0.24, 2.11, 12.16], [2.73, 3.34, 13.25], [2.28, 1.36, 15.33], [4.98, 0.22, 16.56], [2.32, 3.22, 17.27], [4.86, 2.17, 18.38], [2.29, 1.1, 19.39], [4.82, 0.05, 20.43], [2.27, 3.12, 21.44], [4.8, 2.06, 22.47], [2.25, 1.0, 23.49], [4.79, 4.07, 24.53], [2.22, 2.99, 25.57], [4.74, 1.93, 26.46], [0.35, 8.1, 2.12], [2.86, 5.03, 3.0], [0.29, 6.1, 4.04], [2.84, 7.14, 5.08], [0.28, 8.19, 6.1], [2.81, 5.12, 7.13], [0.26, 6.16, 8.16], [2.78, 7.21, 9.19], [0.23, 4.13, 10.21], [2.76, 5.22, 11.26], [0.16, 6.23, 12.26], [2.74, 7.45, 13.26], [2.45, 5.45, 15.38], [4.87, 4.3, 16.43], [2.37, 7.36, 17.33], [4.87, 6.27, 18.36], [2.3, 5.22, 19.38], [4.83, 4.17, 20.42], [2.27, 7.23, 21.44], [4.8, 6.18, 22.47], [2.25, 5.12, 23.49], [4.79, 8.19, 24.53], [2.22, 7.1, 25.57], [4.74, 6.05, 26.46], [0.35, 12.22, 2.12], [2.86, 9.15, 3.0], [0.29, 10.22, 4.04], [2.84, 11.26, 5.08], [0.28, 12.31, 6.1], [2.81, 9.23, 7.13], [0.26, 10.28, 8.14], [2.78, 11.32, 9.17], [0.24, 8.24, 10.18], [2.76, 9.3, 11.25], [0.21, 10.38, 12.12], [2.63, 11.41, 13.2], [2.36, 9.5, 15.36], [4.86, 8.39, 16.42], [2.34, 11.48, 17.31], [4.86, 10.4, 18.34], [2.31, 9.35, 19.4], [4.83, 8.29, 20.42], [2.28, 11.35, 21.44], [4.8, 10.3, 22.47], [2.25, 9.24, 23.5], [4.79, 12.3, 24.53], [2.22, 11.22, 25.57], [4.74, 10.17, 26.46], [0.35, 16.33, 2.12], [2.86, 13.26, 3.0], [0.29, 14.34, 4.04], [2.84, 15.38, 5.08], [0.28, 16.42, 6.1], [2.81, 13.35, 7.13], [0.26, 14.4, 8.15], [2.79, 15.44, 9.19], [0.22, 12.37, 10.19], [2.74, 13.4, 11.25], [0.23, 14.48, 12.14], [2.78, 15.65, 13.28], [2.36, 13.5, 15.28], [4.8, 12.57, 16.28], [2.27, 15.57, 17.41], [4.85, 14.51, 18.34], [2.31, 13.46, 19.38], [4.83, 12.4, 20.4], [2.27, 15.46, 21.44], [4.8, 14.41, 22.47], [2.25, 13.35, 23.5], [4.79, 16.42, 24.53], [2.22, 15.34, 25.57], [4.74, 14.28, 26.46], [2.01, 2.98, 3.02], [4.55, 4.05, 4.04], [1.99, 0.97, 5.08], [4.52, 2.02, 6.1], [1.96, 3.06, 7.13], [4.49, -0.02, 8.15], [1.94, 1.03, 9.18], [4.47, 2.08, 10.18], [1.9, 3.15, 11.27], [4.44, 0.06, 12.19], [1.78, 1.14, 13.29], [3.33, 3.31, 15.23], [0.6, 2.15, 16.26], [4.04, 0.29, 14.86], [0.61, 0.08, 18.37], [3.14, 3.16, 19.38], [0.59, 2.12, 20.41], [3.12, 1.06, 21.44], [0.57, 4.12, 22.47], [3.09, 3.06, 23.5], [0.53, 2.02, 24.53], [3.08, 0.94, 25.55], [2.01, 7.1, 3.02], [4.55, 8.17, 4.04], [1.99, 5.09, 5.08], [4.52, 6.14, 6.1], [1.96, 7.17, 7.13], [4.49, 4.1, 8.15], [1.94, 5.15, 9.19], [4.47, 6.18, 10.21], [1.9, 7.27, 11.27], [4.44, 4.12, 12.26], [1.83, 5.32, 13.42], [3.32, 7.41, 15.24], [0.73, 6.33, 16.31], [3.21, 5.28, 17.33], [0.6, 4.22, 18.31], [3.15, 7.28, 19.4], [0.59, 6.22, 20.41], [3.12, 5.17, 21.44], [0.57, 8.24, 22.47], [3.09, 7.18, 23.5], [0.53, 6.14, 24.53], [3.08, 5.06, 25.55], [2.01, 11.21, 3.02], [4.55, 12.28, 4.04], [1.99, 9.2, 5.08], [4.52, 10.25, 6.1], [1.96, 11.29, 7.12], [4.5, 8.22, 8.15], [1.94, 9.26, 9.18], [4.48, 10.29, 10.21], [1.88, 11.34, 11.22], [4.47, 8.24, 12.29], [1.68, 9.4, 13.39], [3.21, 11.46, 15.19], [0.64, 10.45, 16.3], [3.18, 9.4, 17.32], [0.64, 8.34, 18.42], [3.15, 11.41, 19.38], [0.59, 10.35, 20.43], [3.12, 9.29, 21.44], [0.57, 12.36, 22.47], [3.09, 11.3, 23.5], [0.53, 10.25, 24.53], [3.08, 9.17, 25.55], [2.01, 15.33, 3.02], [4.55, 16.4, 4.04], [1.99, 13.32, 5.08], [4.52, 14.36, 6.1], [1.96, 15.41, 7.13], [4.49, 12.33, 8.16], [1.94, 13.38, 9.18], [4.46, 14.4, 10.22], [1.92, 15.48, 11.26], [4.4, 12.3, 12.27], [1.69, 13.41, 13.3], [4.2, 14.15, 14.25], [0.67, 14.52, 16.28], [3.17, 13.54, 17.26], [0.63, 12.45, 18.36], [3.13, 15.5, 19.39], [0.59, 14.45, 20.42], [3.12, 13.4, 21.44], [0.57, 16.47, 22.47], [3.09, 15.41, 23.5], [0.53, 14.37, 24.53], [3.08, 13.29, 25.55], [-1.94, 9.39, 17.35]], "top_of_the_easiest_route_A": [[2.83, 2.82, 1.04], [2.25, 0.76, 27.53], [2.83, 6.94, 1.04], [2.25, 4.88, 27.53], [2.83, 11.05, 1.04], [2.25, 8.99, 27.53], [2.83, 15.17, 1.04], [2.25, 13.11, 27.53], [1.9, 0.88, 0.98], [4.6, 1.99, 1.97], [0.49, 4.05, 26.61], [3.19, 2.94, 27.6], [1.9, 5.0, 0.98], [4.6, 6.11, 1.97], [0.49, 8.16, 26.61], [3.19, 7.05, 27.6], [1.9, 9.11, 0.98], [4.6, 10.22, 1.97], [0.49, 12.28, 26.61], [3.19, 11.17, 27.6], [1.9, 13.23, 0.98], [4.6, 14.34, 1.97], [0.49, 16.4, 26.61], [3.19, 15.29, 27.6], [0.34, 3.99, 2.12], [2.85, 0.92, 3.0], [0.28, 2.0, 4.04], [2.82, 3.04, 5.08], [0.26, 4.09, 6.1], [2.78, 1.02, 7.13], [0.23, 2.07, 8.16], [2.74, 3.13, 9.19], [0.19, 0.05, 10.24], [2.71, 1.13, 11.27], [0.13, 2.19, 12.3], [2.7, 3.37, 13.26], [2.42, 1.29, 15.37], [5.08, 0.23, 16.54], [2.39, 3.2, 17.27], [4.9, 2.14, 18.38], [2.33, 1.08, 19.4], [4.86, 0.02, 20.42], [2.29, 3.1, 21.44], [4.82, 2.04, 22.48], [2.26, 0.99, 23.5], [4.8, 4.06, 24.53], [2.23, 2.98, 25.58], [4.74, 1.93, 26.46], [0.35, 8.1, 2.12], [2.85, 5.04, 3.0], [0.28, 6.12, 4.04], [2.82, 7.16, 5.08], [0.26, 8.21, 6.1], [2.79, 5.14, 7.13], [0.23, 6.18, 8.15], [2.76, 7.23, 9.19], [0.2, 4.16, 10.19], [2.72, 5.24, 11.26], [0.14, 6.26, 12.24], [2.68, 7.42, 13.25], [2.47, 5.44, 15.36], [4.9, 4.27, 16.44], [2.41, 7.36, 17.33], [4.89, 6.25, 18.38], [2.32, 5.19, 19.37], [4.85, 4.14, 20.43], [2.29, 7.21, 21.44], [4.82, 6.16, 22.48], [2.26, 5.11, 23.5], [4.8, 8.18, 24.53], [2.23, 7.1, 25.58], [4.74, 6.05, 26.46], [0.34, 12.22, 2.12], [2.86, 9.15, 3.0], [0.28, 10.23, 4.04], [2.82, 11.27, 5.08], [0.26, 12.33, 6.1], [2.79, 9.25, 7.13], [0.23, 10.3, 8.14], [2.76, 11.35, 9.16], [0.21, 8.28, 10.17], [2.72, 9.33, 11.25], [0.19, 10.4, 12.1], [2.58, 11.47, 13.12], [2.46, 9.6, 15.31], [4.92, 8.32, 16.46], [2.32, 11.46, 17.43], [4.9, 10.37, 18.35], [2.35, 9.33, 19.4], [4.86, 8.27, 20.43], [2.3, 11.33, 21.45], [4.82, 10.28, 22.47], [2.26, 9.22, 23.5], [4.8, 12.3, 24.53], [2.23, 11.22, 25.58], [4.74, 10.16, 26.46], [0.34, 16.34, 2.12], [2.86, 13.27, 3.0], [0.28, 14.35, 4.04], [2.82, 15.39, 5.08], [0.26, 16.44, 6.1], [2.79, 13.37, 7.12], [0.23, 14.42, 8.16], [2.75, 15.48, 9.19], [0.18, 12.4, 10.18], [2.68, 13.46, 11.22], [0.2, 14.5, 12.16], [2.78, 15.69, 13.31], [2.27, 13.62, 15.27], [4.8, 12.49, 16.15], [2.31, 15.53, 17.43], [4.88, 14.47, 18.31], [2.33, 13.43, 19.39], [4.86, 12.38, 20.39], [2.3, 15.44, 21.44], [4.82, 14.39, 22.47], [2.26, 13.34, 23.5], [4.8, 16.41, 24.53], [2.23, 15.33, 25.58], [4.74, 14.28, 26.46], [2.0, 2.99, 3.02], [4.54, 4.06, 4.04], [1.98, 0.98, 5.08], [4.5, 2.04, 6.1], [1.94, 3.08, 7.13], [4.47, 0.01, 8.15], [1.9, 1.06, 9.2], [4.43, 2.1, 10.18], [1.86, 3.19, 11.29], [4.42, 0.09, 12.19], [1.75, 1.2, 13.39], [3.41, 3.28, 15.23], [0.76, 2.02, 16.32], [4.11, 0.26, 14.85], [0.65, 0.04, 18.39], [3.17, 3.14, 19.38], [0.62, 2.09, 20.41], [3.14, 1.03, 21.44], [0.58, 4.11, 22.47], [3.1, 3.05, 23.5], [0.55, 2.01, 24.53], [3.08, 0.93, 25.55], [2.0, 7.1, 3.02], [4.54, 8.18, 4.04], [1.98, 5.1, 5.08], [4.5, 6.15, 6.1], [1.94, 7.19, 7.13], [4.46, 4.13, 8.15], [1.91, 5.18, 9.19], [4.44, 6.22, 10.23], [1.88, 7.29, 11.27], [4.42, 4.15, 12.26], [1.81, 5.33, 13.41], [3.32, 7.44, 15.23], [0.76, 6.32, 16.29], [3.23, 5.26, 17.32], [0.63, 4.19, 18.28], [3.18, 7.26, 19.4], [0.62, 6.19, 20.4], [3.14, 5.15, 21.44], [0.59, 8.22, 22.47], [3.1, 7.17, 23.5], [0.55, 6.13, 24.53], [3.08, 5.05, 25.55], [2.0, 11.22, 3.02], [4.54, 12.3, 4.04], [1.98, 9.22, 5.08], [4.5, 10.27, 6.1], [1.94, 11.31, 7.12], [4.47, 8.24, 8.17], [1.92, 9.28, 9.17], [4.44, 10.32, 10.23], [1.84, 11.37, 11.18], [4.41, 8.3, 12.34], [1.71, 9.44, 13.35], [4.02, 10.97, 14.57], [0.74, 10.46, 16.31], [3.24, 9.41, 17.3], [0.69, 8.32, 18.41], [3.17, 11.38, 19.38], [0.62, 10.32, 20.43], [3.15, 9.27, 21.45], [0.58, 12.34, 22.48], [3.11, 11.29, 23.5], [0.55, 10.24, 24.53], [3.08, 9.17, 25.55], [2.0, 15.34, 3.02], [4.54, 16.41, 4.04], [1.98, 13.34, 5.08], [4.5, 14.38, 6.1], [1.94, 15.43, 7.13], [4.47, 12.36, 8.15], [1.9, 13.42, 9.17], [4.43, 14.45, 10.2], [1.88, 15.52, 11.29], [4.34, 12.42, 12.18], [1.68, 13.41, 13.3], [4.15, 14.05, 14.32], [0.69, 14.5, 16.29], [3.17, 13.45, 17.21], [0.65, 12.43, 18.39], [3.17, 15.46, 19.38], [0.62, 14.43, 20.43], [3.15, 13.38, 21.44], [0.59, 16.45, 22.48], [3.11, 15.4, 23.5], [0.55, 14.36, 24.53], [3.08, 13.28, 25.55], [-1.85, 9.34, 17.37]]}, "run_times": ["search for forms and paths on the learned potential PET-MAD (209 atoms): 7,554 s on 16 vCPUs (AMD EPYC).", "r²SCAN relaxations of forms, paths and saddles in the DFT code, 17 runs (209 atoms): 16 to 245 s each on one H100.", "force constants on the learned potential PET-MAD, from which DFT's optimiser starts, 11 runs (209 atoms): 57 to 169 s each on 8 vCPUs (AMD EPYC, Intel Xeon).", "search for forms and paths on the learned potential PET-MAD, 20 runs (129 to 209 atoms): 35 to 3,032 s each on 8 vCPUs (AMD EPYC, Intel Xeon).", "r²SCAN single point, with a search for lower electronic states, in the DFT code, 26 runs (129 to 433 atoms): 39 to 379 s each on one H100.", "PBEsol stresses of the perfect crystal, for its lattice, in the DFT code (2 atoms): 7 s on 16 vCPUs (AMD EPYC).", "PBEsol single point, with a search for lower electronic states, in the DFT code, 5 runs (129 to 209 atoms): 26 to 55 s each on one H100.", "RPBE stresses of the perfect crystal, for its lattice, in the DFT code (2 atoms): 10 s on 16 vCPUs (AMD EPYC).", "RPBE single point, with a search for lower electronic states, in the DFT code, 5 runs (129 to 209 atoms): 26 to 54 s each on one H100.", "r²SCAN single point, with a search for lower electronic states, in the DFT code, 2 runs (128 to 208 atoms): 491 to 5,314 s each on 16 vCPUs (AMD EPYC).", "PBEsol single point, with a search for lower electronic states, in the DFT code, 2 runs (128 to 208 atoms): 308 to 922 s each on 16 vCPUs (AMD EPYC).", "RPBE single point, with a search for lower electronic states, in the DFT code, 2 runs (128 to 208 atoms): 261 to 1,080 s each on 16 vCPUs (AMD EPYC).", "r²SCAN relaxations of forms, paths and saddles in the DFT code, 14 runs (129 atoms): 922 to 8,210 s each on 8 vCPUs (AMD EPYC, AMD EPYC 9755).", "r²SCAN relaxation (129 atoms): 434 s on 8 vCPUs (AMD EPYC 9755).", "r²SCAN relaxation (433 atoms): 50 s on one H100."]}